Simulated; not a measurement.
{"formula": "Co5Ir", "space_group": "C2/m", "property": "magnetic ground state among collinear orders", "method": {"name": "r²SCAN", "program": "dft", "known_error": "On metals of V to Ni other than oxides and halides in our tests, it told rightly whether a magnet has a net moment or is an antiferromagnet in 82 of 96, made strong magnets' net moments 14% too large on average, and gave moments to 13 of 22 that have no magnetic order. Its competing phases and elements may have used one too. Put on one zero, their energies agreed within 0.13 meV per atom in nine of ten, but about one magnetic run in fifty ended in another state."}, "notes": ["The moments are spins alone, and a site's is that within a sphere whose radius is about 0.4 of its atom's shortest bond.", "A label such as Co2 counts that element's sites, in the structure's order.", "The values with spin–orbit coupling rest on a further run, with no atom moved and the spins started along c. All the others leave it out.", "Moments that are too large can reverse the polarisation's sign, as they do in iron.", "r²SCAN puts the magnetic metals Cr, Fe and Co too low in energy beside many of their compounds, so one that has been made can seem unstable, most of all where that element is among its competing phases.", "In our tests r²SCAN made most magnetic metals' net moments too large, a few by over half. A weak moment can be several times too large, and even a large one may not be real.", "The magnetic orders were compared without spin–orbit coupling, which is strong on Ir, and can change which is lowest."], "caution": "Some of these results are doubtful; see the notes after them.", "values": {"magnetic_order": "ferromagnetic", "kind_of_order_is_decided_in_this_method": true, "net_moment_μB_per_formula_unit": 10.74, "magnetisation_T": 1.78, "site_moments_μB": {"Co2": 2.1, "Co3": 2.09, "Co1": 2.09, "Ir": 0.8}, "spin_polarisation_at_fermi_level_percent": -69, "with_spin_orbit": {"sizes_of_spin_moments_μB": {"Co": 2.09, "Ir": 0.8}, "net_spin_moment_μB_per_formula_unit": 10.73}, "without_it_on_the_same_k_points": {"sizes_of_spin_moments_μB": {"Co": 2.1, "Ir": 0.83}, "net_spin_moment_μB_per_formula_unit": 10.8}, "list_of_orders": [{"order": "parallel spins", "energy_meV_per_magnetic_atom": 0}, {"order": "spins opposed in none of the Co3–Co3 pairs at 2.38 Å, half of the Co2–Co3 pairs at 2.42 Å and half of the Co1–Co3 pairs at 2.44 Å (0.4 μB on Ir)", "energy_meV_per_magnetic_atom": 189}, {"order": "spins opposed in none of the Co3–Co3 pairs at 2.38 Å, none of the Co2–Co3 pairs at 2.42 Å and all of the Co1–Co3 pairs at 2.44 Å", "energy_meV_per_magnetic_atom": 238}, {"order": "spins opposed in all of the Co3–Co3 pairs at 2.38 Å, all of the Co2–Co3 pairs at 2.42 Å and none of the Co1–Co3 pairs at 2.44 Å", "energy_meV_per_magnetic_atom": 277}]}, "structure": {"cell": {"a": 9.059, "b": 2.834, "c": 5.769, "beta": 108.41}, "sites": [["Co", "2a", 0, 0, 0], ["Co", "4i", 0.3236, 0, 0.6739], ["Co", "4i", 0.3316, 0, 0.1523], ["Ir", "2c", 0, 0, 0.5]], "relaxed_in": "r²SCAN", "starting_structure": "a calculated one from the Alexandria database"}, "ground_state": {"method": "r²SCAN", "program": "dft", "energy_above_hull_meV_per_atom": 10}, "notes_on_the_results": {"notes": ["By their coarse meshes of k-points, the list's energies can be several meV off.", "The polarisation is averaged over about 0.1 eV, and is negative since it favours the minority spin.", "The crystal's relaxation began in space group Cm with 6 atoms in the primitive cell, and ended within 0.03 Å of the higher symmetry of space group C2/m.", "This is the lowest state found from 33 collinear starts. The list's distances and energies, per Co, are from rougher runs with fewer k-points, on the structure relaxed from parallel spins. With the two compared states relaxed and with the full k-points, the best other state lies 169 meV per Co higher. The list leaves out further states, from +273 up."]}}